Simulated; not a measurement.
{"formula": "TiPd5Sn", "space_group": "P4/mmm", "property": "band gap", "method": {"name": "HSE06, without phonons or spin–orbit coupling", "program": "dft", "known_error": "In our tests HSE06 closed several narrow gaps, of up to 0.3 eV, and an optical one of 0.75 eV. A zero can also be false where the real crystal has a lower symmetry."}, "values": {"band_gap_eV": 0.0, "band_gap_with_spin_orbit_eV": null}, "structure": {"cell": {"a": 3.961, "c": 7.401}, "sites": [["Ti", "1a", 0, 0, 0], ["Pd", "1c", 0.5, 0.5, 0], ["Pd", "4i", 0, 0.5, 0.2534], ["Sn", "1d", 0.5, 0.5, 0.5]], "relaxed_in": "r²SCAN", "starting_structure": "a guess, made by putting other elements into a structure that a learned potential had relaxed, and scaling its cell"}, "ground_state": {"method": "r²SCAN", "program": "dft", "energy_above_hull_meV_per_atom": 27, "band_gap_eV": 0.0, "band_gap_with_spin_orbit_eV": 0.0, "magnetic_order": "none"}, "notes_on_the_results": {"notes": ["HSE06 with spin–orbit coupling wasn't run, since so plain a metal would have no gap with it either."]}, "run_times": {"this_property": ["HSE06 single point with band energies (7 atoms, 128 k-points, bands at 1 k-point): 12 s on 16 vCPUs (AMD EPYC)."]}}